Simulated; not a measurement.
{"formula": "C7H14CuN4S2", "space_group": "P2_1", "property": "electric field gradients and quadrupole couplings", "method": {"name": "r²SCAN+rVV10", "program": "dft", "known_error": "In our tests on 74 crystals, none a known magnet or with a U, 83 quadrupole couplings lay typically 10% from the measured ones, but small ones can be far off, and in four salts with nearly degenerate d orbitals Fe's Mössbauer splittings were mostly 1.6 to 3 times too large."}, "notes": ["The gradients are for atoms at rest. Vzz is the tensor's principal value of largest size. A coupling is the size of eQVzz/h, for the isotope's tabulated quadrupole moment Q (Stone, IAEA, INDC(NDS)-0833, 2021). A site's number counts its element's sites in the structure's order.", "The gradients are those of the magnetic state, whose order, uneven filling of the orbitals or slight distortion can give a site a gradient or an asymmetry that the structure's symmetry forbids. Where it makes a site's atoms differ, the largest is given. An NQR line leaves out the hyperfine field of that order, which would split it.", "Our tests had no ²H, and no ¹⁴N in a molecule. Where water or a CH₃, NH₃ or NH₄ group turns, a measured coupling is an average, and can be far smaller.", "The remaining notes are on the crystal's structure and ground state.", "Without a U, the gap in r²SCAN+rVV10 of a compound with moments on an open d shell can be several times too narrow.", "r²SCAN+rVV10 can choose the wrong magnetic order, or give one to a crystal that really has none."], "caution": "Some of these results are doubtful; see the notes after them.", "structure": {"cell": {"a": 8.028, "b": 6.809, "c": 10.655, "beta": 109.98}, "sites": [["Cu", "2a", 0.1641, -0.0094, 0.4123], ["C", "2a", 0.0764, 0.9567, 0.1134], ["C", "2a", 0.0839, 0.702, 0.805], ["C", "2a", 0.1227, 0.5327, 0.4628], ["C", "2a", 0.1542, 0.3601, 0.8063], ["C", "2a", 0.239, 0.0758, 0.1207], ["C", "2a", 0.3971, 0.0424, 0.2461], ["C", "2a", 0.3991, 0.0081, 0.7126], ["N", "2a", 0.0076, 0.5021, 0.7853], ["N", "2a", 0.0371, 0.4807, 0.5262], ["N", "2a", 0.3231, -0.0187, 0.598], ["N", "2a", 0.3602, 0.1153, 0.364], ["H", "2a", 0.0193, 0.3115, 0.2067], ["H", "2a", 0.0262, 0.4773, 0.9852], ["H", "2a", 0.1008, 0.2116, 0.7882], ["H", "2a", 0.1106, 0.8006, 0.1241], ["H", "2a", 0.1462, 0.7297, 0.7305], ["H", "2a", 0.1841, 0.7145, 0.9049], ["H", "2a", 0.2098, 0.2331, 0.1096], ["H", "2a", 0.2244, 0.3911, 0.7377], ["H", "2a", 0.2461, 0.3713, 0.909], ["H", "2a", 0.2767, 0.0346, 0.0348], ["H", "2a", 0.3368, 0.2635, 0.3545], ["H", "2a", 0.4291, 0.8861, 0.26], ["H", "2a", 0.4705, 0.0997, 0.4473], ["H", "2a", 0.5126, 0.119, 0.2373], ["S", "2a", 0.2421, 0.6029, 0.3744], ["S", "2a", 0.4925, 0.5388, 0.1301]], "relaxed_in": "r²SCAN+rVV10", "starting_structure": "a measured one from the Crystallography Open Database"}, "values": {"sites": {"Cu": {"Vzz_1e21_V_per_m2": -7.41, "asymmetry": 0.84, "Vzz_axis": "at 71° to its shortest bond (to N)", "isotope": "63Cu", "quadrupole_coupling_size_MHz": 39.4, "highest_NQR_line_MHz": 21.9}, "C1": {"Vzz_1e21_V_per_m2": 2.86, "asymmetry": 0.17}, "C2": {"Vzz_1e21_V_per_m2": 3.08, "asymmetry": 0.12}, "C3": {"Vzz_1e21_V_per_m2": -3.15, "asymmetry": 0.11}, "C4": {"Vzz_1e21_V_per_m2": 3.32, "asymmetry": 0.1}, "C5": {"Vzz_1e21_V_per_m2": 0.72, "asymmetry": 0.87}, "C6": {"Vzz_1e21_V_per_m2": 2.91, "asymmetry": 0.25}, "C7": {"Vzz_1e21_V_per_m2": -3.22, "asymmetry": 0.08}, "N1": {"Vzz_1e21_V_per_m2": -6.03, "asymmetry": 0.1, "isotope": "14N", "quadrupole_coupling_size_MHz": 2.98, "highest_NQR_line_MHz": 2.31}, "N2": {"Vzz_1e21_V_per_m2": -2.76, "asymmetry": 0.12, "isotope": "14N", "quadrupole_coupling_size_MHz": 1.36, "highest_NQR_line_MHz": 1.06}, "N3": {"Vzz_1e21_V_per_m2": -1.91, "asymmetry": 0.17, "isotope": "14N", "quadrupole_coupling_size_MHz": 0.945, "highest_NQR_line_MHz": 0.749}, "N4": {"Vzz_1e21_V_per_m2": -4.8, "asymmetry": 0.47, "isotope": "14N", "quadrupole_coupling_size_MHz": 2.37, "highest_NQR_line_MHz": 2.06}, "H1": {"Vzz_1e21_V_per_m2": 2.74, "asymmetry": 0.07, "isotope": "2H", "quadrupole_coupling_size_MHz": 0.189, "highest_NQR_line_MHz": 0.145}, "H2": {"Vzz_1e21_V_per_m2": 2.59, "asymmetry": 0.06, "isotope": "2H", "quadrupole_coupling_size_MHz": 0.179, "highest_NQR_line_MHz": 0.137}, "H3": {"Vzz_1e21_V_per_m2": 2.77, "asymmetry": 0.06, "isotope": "2H", "quadrupole_coupling_size_MHz": 0.191, "highest_NQR_line_MHz": 0.146}, "H4": {"Vzz_1e21_V_per_m2": 2.65, "asymmetry": 0.06, "isotope": "2H", "quadrupole_coupling_size_MHz": 0.183, "highest_NQR_line_MHz": 0.14}, "H5": {"Vzz_1e21_V_per_m2": 2.72, "asymmetry": 0.06, "isotope": "2H", "quadrupole_coupling_size_MHz": 0.188, "highest_NQR_line_MHz": 0.144}, "H6": {"Vzz_1e21_V_per_m2": 2.65, "asymmetry": 0.07, "isotope": "2H", "quadrupole_coupling_size_MHz": 0.183, "highest_NQR_line_MHz": 0.141}, "H7": {"Vzz_1e21_V_per_m2": 2.72, "asymmetry": 0.02, "isotope": "2H", "quadrupole_coupling_size_MHz": 0.188, "highest_NQR_line_MHz": 0.142}, "H8": {"Vzz_1e21_V_per_m2": 2.82, "asymmetry": 0.07, "isotope": "2H", "quadrupole_coupling_size_MHz": 0.195, "highest_NQR_line_MHz": 0.149}, "H9": {"Vzz_1e21_V_per_m2": 2.67, "asymmetry": 0.07, "isotope": "2H", "quadrupole_coupling_size_MHz": 0.184, "highest_NQR_line_MHz": 0.141}, "H10": {"Vzz_1e21_V_per_m2": 2.67, "asymmetry": 0.04, "isotope": "2H", "quadrupole_coupling_size_MHz": 0.184, "highest_NQR_line_MHz": 0.14}, "H11": {"Vzz_1e21_V_per_m2": 3.2, "asymmetry": 0.09, "isotope": "2H", "quadrupole_coupling_size_MHz": 0.221, "highest_NQR_line_MHz": 0.171}, "H12": {"Vzz_1e21_V_per_m2": 2.66, "asymmetry": 0.04, "isotope": "2H", "quadrupole_coupling_size_MHz": 0.184, "highest_NQR_line_MHz": 0.14}, "H13": {"Vzz_1e21_V_per_m2": 3.19, "asymmetry": 0.09, "isotope": "2H", "quadrupole_coupling_size_MHz": 0.221, "highest_NQR_line_MHz": 0.171}, "H14": {"Vzz_1e21_V_per_m2": 2.66, "asymmetry": 0.05, "isotope": "2H", "quadrupole_coupling_size_MHz": 0.184, "highest_NQR_line_MHz": 0.14}, "S1": {"Vzz_1e21_V_per_m2": 21.2, "asymmetry": 0.17, "isotope": "33S", "quadrupole_coupling_size_MHz": 35.5, "highest_NQR_line_MHz": 17.9}, "S2": {"Vzz_1e21_V_per_m2": 20.8, "asymmetry": 0.01, "isotope": "33S", "quadrupole_coupling_size_MHz": 34.9, "highest_NQR_line_MHz": 17.5}}}, "ground_state": {"method": "r²SCAN+rVV10", "program": "dft", "energy_above_hull_meV_per_atom": 182, "magnetic_order": "ferromagnetic", "kind_of_order_is_decided_in_this_method": false}, "notes_on_the_results": {"notes": ["By Löwdin's projections, Cu's d orbitals hold 9.34 electrons, and dxy + dx²−y² − (dxz + dyz)/2 − dz² is −0.52, with z along the axis of Vzz. These counts move charge from anions to cations, so they compare only between sites with like neighbours, and to about 0.03 electron. A positive imbalance makes Vzz more positive, but uneven p orbitals, which aren't counted, often outweigh it.", "Where the asymmetry is near 1, Vzz's sign and axis say little.", "The remaining notes are on the crystal's structure and ground state.", "Its volume ends 6% smaller than in the measured structure from which it began. The calculation leaves out thermal and zero-point expansion.", "The magnetic order is undecided, since the lowest states are too close to rank with confidence.", "The gap depends on the order: in r²SCAN+rVV10 and on the same k-points, another state, with opposed spins and no net moment, has a gap that is 0.05 eV wider."]}, "run_times": {"this_property": ["r²SCAN+rVV10 single point with electric field gradients (56 atoms, 72 k-points, spin-polarised): 1.7 min on 16 vCPUs (AMD EPYC).", "r²SCAN+rVV10 single point (56 atoms, 72 k-points, spin-polarised): 2.1 min on 16 vCPUs (AMD EPYC).", "Together these used 61 vCPU-minutes."]}}